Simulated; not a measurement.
{"title": "Electromigration barriers: the Al vacancy on OsAl(100)", "crystal": {"formula": "OsAl", "structure": "CsCl type", "space group": "Pm-3m (221)", "r²SCAN conventional cell's edges in Å, and its angles": [2.998, 2.998, 2.998, 90.0, 90.0, 90.0]}, "face": "An ideal cut, bare and relaxed, with no search for a reconstruction or segregation. It has Al outermost. Of this plane's 2 ideal cuts it's the lowest in r²SCAN, at the exact composition. Those cuts are all between whole layers. A face with only part of its top layer wasn't among them, and can be lower.", "method": "Plane-wave PAW DFT, in a periodic slab of 112 atoms, 8.8 Å thick, with its lowest layers held, about 15 Å of vacuum and a dipole correction, at the perfect crystal's lattice at 0 K, with no spin–orbit coupling or zero-point energy. The learned potential PET-MAD proposed the starting structures, and gives none of the values. Structures and vibrations are r²SCAN's, without spin, with 0.25 eV of Gaussian smearing and k-points about 0.19 Å⁻¹ apart. Energies are single points on an interpolated mesh that is twice as fine, extrapolated from 0.15 eV of smearing to none, each with a search for lower electronic and magnetic states at 0.26 Å⁻¹. PBEsol and RPBE take those structures, scaled to their own volumes of the crystal. The smooth cutoff's middle is 540 eV in r²SCAN and 360 eV in the others.", "lab_check": "This method missed its lab check. The main method differed from 11 measured barriers of a metal's own adatom, on faces of Al, Cu, Ir, Rh and W, by 22% on average (9 too high), and gave no value for 1 more. Our limit for passing is 20%. Vacancies, formation energies and compounds' faces are unchecked.", "our_tests": "In r²SCAN, on pure metals, larger slabs moved 47 defects' easiest barriers on average by 5% of their mean size (0.29 eV at most, and 8 by over 10%), their formation energies by 10% (0.22 eV, and 22), and 39 activation energies by 4% (0.28 eV, and 7). Denser k-points moved barriers and activation energies by under 1% on average, and δD's prefactor by up to twofold. Compounds' faces weren't tested so. A search can miss a lower form or route. ", "about": "As this defect travels it carries 1 Al atom the other way. A migration barrier is the highest saddle of the lowest route found on which the defect advances without end, over the lowest form that has the same atoms, which needn't lie on that route. How much it carries depends on its number too, so the activation energy adds its formation energy, with atoms taken from or given to the bulk. That is an effective energy at 300 °C, with the chemical potentials that the bulk's single defects set at the exact composition. δD is its number per area in equilibrium, with its vibrations' entropy, times its diffusion coefficient and an atom's volume, on a terrace with no steps or thermal expansion. Neither δD nor the activation energy is given where it forms for under 0.15 eV in this slab, since a face with so cheap a defect wouldn't stay as it was cut. Rates are from classical harmonic transition-state theory, with the forms in equilibrium with each other, and are poor for barriers under about 0.15 eV. All methods use r²SCAN's vibrations of all the free atoms, in which any mode under 0.8 THz counts as that, but for a saddle's unstable one. Diffusion is that of a walk on the listed hops. A hop with no prefactor of its own takes that of r²SCAN's limiting one, and a form with no vibrations of its own takes the entropy of r²SCAN's lowest. The walk's count of parallel paths can be threefold off. The temperatures stand for a working chip, an accelerated test and the hottest step in making its wiring, at zero pressure. The current's force isn't calculated here. Lengths are in Å, volumes in Å³, charges in e and moments in μB. Bader charges are rough, and are left out where the program found their basins unstable.", "search": {"about": "The potential tried hops of near atoms of either element into an empty site, and of two in a chain where one alone fell back. The defect had to stay within about 5 Å across, with at most three further misplaced atoms or empty sites, and no deeper than 1.6 Å. That width left out its displaced neighbours. A second search, from another seed, went on from the first. It sought no saddle over 7 eV. r²SCAN screened the likely hops by single points, and refined the lowest routes by climbing-image elastic bands.", "on the potential": {"forms": 4, "elastic bands": 17}, "in r²SCAN": {"single points": 3, "relaxations": 1, "elastic bands": 1}}, "effective formation energy of its lowest form, eV": {"RPBE": 1.0}, "supercell": [[11.9907, 0.0, 0.0], [0.0, 11.9907, 0.0], [0.0, 0.0, 24.0]], "top layers of the clean face, in r²SCAN": {"Al": {"mean Bader charge": 1.88}, "Os": {"mean Bader charge": -2.99}}, "forms, with energies over each method's lowest": [{"form": 1, "energy, eV": {"r²SCAN": 0.0, "PBEsol": 0.0, "RPBE": 0.0}, "in r²SCAN": {"parts": [{"part": "Al vacancy", "site's depth under the top": 0.0, "neighbours": {"Os": "4 at 2.41", "Al": "1 at 2.88, 4 at 2.96"}, "neighbours in the perfect cell": {"Os": "4 at 2.47", "Al": "1 at 2.82, 4 at 3.00"}, "neighbours' mean Bader charges": {"Os": -2.45, "Al": 1.9}}], "structure": {"elements, in order": "Al32Os16Al31Os32", "positions": [[0.0, 0.0, 6.5], [0.0, 0.0, 9.4977], [0.0, 2.9977, 6.5], [0.0, 2.9977, 9.4977], [0.0, 5.9953, 6.5], [0.0, 5.9953, 9.4977], [0.0, 8.993, 6.5], [0.0, 8.993, 9.4977], [2.9977, 0.0, 6.5], [2.9977, 0.0, 9.4977], [2.9977, 2.9977, 6.5], [2.9977, 2.9977, 9.4977], [2.9977, 5.9953, 6.5], [2.9977, 5.9953, 9.4977], [2.9977, 8.993, 6.5], [2.9977, 8.993, 9.4977], [5.9953, 0.0, 6.5], [5.9953, 0.0, 9.4977], [5.9953, 2.9977, 6.5], [5.9953, 2.9977, 9.4977], [5.9953, 5.9953, 6.5], [5.9953, 5.9953, 9.4977], [5.9953, 8.993, 6.5], [5.9953, 8.993, 9.4977], [8.993, 0.0, 6.5], [8.993, 0.0, 9.4977], [8.993, 2.9977, 6.5], [8.993, 2.9977, 9.4977], [8.993, 5.9953, 6.5], [8.993, 5.9953, 9.4977], [8.993, 8.993, 6.5], [8.993, 8.993, 9.4977], [1.4988, 1.4988, 7.9988], [1.4988, 4.4965, 7.9988], [1.4988, 7.4942, 7.9988], [1.4988, 10.4918, 7.9988], [4.4965, 1.4988, 7.9988], [4.4965, 4.4965, 7.9988], [4.4965, 7.4942, 7.9988], [4.4965, 10.4918, 7.9988], [7.4942, 1.4988, 7.9988], [7.4942, 4.4965, 7.9988], [7.4942, 7.4942, 7.9988], [7.4942, 10.4918, 7.9988], [10.4918, 1.4988, 7.9988], [10.4918, 4.4965, 7.9988], [10.4918, 7.4942, 7.9988], [10.4918, 10.4918, 7.9988], [0.0003, 0.0001, 12.4144], [0.0001, 3.0209, 12.4609], [-0.0001, 2.9579, 15.3016], [0.0001, 5.9952, 12.4753], [0.0002, 5.9952, 15.3058], [0.0, 8.9694, 12.4608], [0.0003, 9.0321, 15.3018], [3.0212, -0.0001, 12.4608], [2.9584, -0.0003, 15.3018], [2.9856, 2.9853, 12.4976], [2.9318, 2.9314, 15.2746], [3.0055, 5.9952, 12.4941], [2.9876, 5.9951, 15.3075], [2.9857, 9.005, 12.4975], [2.9318, 9.0589, 15.2746], [5.9955, -0.0001, 12.4753], [5.9955, 0.0, 15.3058], [5.9954, 3.0053, 12.4941], [5.9954, 2.9873, 15.3075], [5.9955, 5.9953, 12.511], [5.9955, 5.9953, 15.2997], [5.9954, 8.9851, 12.4941], [5.9955, 9.003, 15.3075], [8.9695, -0.0002, 12.4607], [9.0323, 0.0, 15.302], [9.0052, 2.9856, 12.4974], [9.0592, 2.9315, 15.2745], [8.9853, 5.9952, 12.4941], [9.0033, 5.9953, 15.3075], [9.0054, 9.0052, 12.4976], [9.0595, 9.0591, 15.2744], [1.5079, 1.5077, 10.9893], [1.4297, 1.4292, 13.9815], [1.5065, 4.4994, 10.9948], [1.4905, 4.4921, 14.0307], [1.5065, 7.491, 10.9948], [1.4907, 7.4983, 14.0307], [1.5079, 10.4827, 10.9893], [1.4295, 10.5609, 13.9812], [4.4996, 1.5064, 10.9948], [4.4924, 1.4902, 14.0307], [4.4975, 4.4974, 11.0053], [4.4816, 4.4813, 14.0584], [4.4976, 7.4931, 11.0053], [4.4816, 7.509, 14.0585], [4.4996, 10.4841, 10.9948], [4.4925, 10.5001, 14.0307], [7.4911, 1.5064, 10.9948], [7.4985, 1.4904, 14.0305], [7.4932, 4.4975, 11.0053], [7.5093, 4.4813, 14.0584], [7.4932, 7.4931, 11.0053], [7.5095, 7.5092, 14.0583], [7.4912, 10.4841, 10.9948], [7.4985, 10.5001, 14.0309], [10.4829, 1.5077, 10.9893], [10.561, 1.4292, 13.981], [10.4843, 4.4995, 10.9948], [10.5004, 4.4922, 14.0308], [10.4842, 7.4911, 10.9948], [10.5004, 7.4982, 14.0306], [10.483, 10.4829, 10.9894], [10.5617, 10.5617, 13.9815]]}}}], "hops, with energies likewise": [{"hop": 1, "from form": 1, "to form": 1, "moves": ["Al goes 2.92 Å, from Al's site to Al's site"], "saddle, eV": {"r²SCAN": 1.53, "PBEsol": 1.4, "RPBE": 1.31}, "r²SCAN Vineyard prefactor from form 1, THz": 15.0}], "directions": {"in any direction": {"the hops in one period of r²SCAN's route, each in some orientation and sense": [1], "limiting hop": {"r²SCAN": 1, "PBEsol": 1, "RPBE": 1}, "migration barrier, eV": {"r²SCAN": 1.53, "PBEsol": 1.4, "RPBE": 1.31, "spread": "0.22 eV, or 15% of their mean size"}, "activation energy, with its formation, eV": {"r²SCAN": 2.78, "PBEsol": 2.55, "RPBE": 2.31, "spread": "0.47 eV, or 19% of their mean size"}, "rates": {"r²SCAN unstable mode, i THz": 3.5, "r²SCAN Vineyard prefactor from form 1, in the fixed cell, THz": 15.0, "log10 of the passages over one such saddle each way, per second, over the number of defects in the lowest form": {"100 °C": {"r²SCAN": -7.5, "PBEsol": -5.7, "RPBE": -4.5, "spread": 3.0}, "300 °C": {"r²SCAN": -0.3, "PBEsol": 0.9, "RPBE": 1.6, "spread": 1.9}, "400 °C": {"r²SCAN": 1.7, "PBEsol": 2.7, "RPBE": 3.4, "spread": 1.7}}}, "log10 of the defect's own diffusion coefficient at 300 °C, in cm²/s": {"r²SCAN": -15.3, "PBEsol": -14.1, "RPBE": -13.4}, "log10 of δD, in cm³/s": {"100 °C": {"r²SCAN": -45.9, "PBEsol": -42.8, "RPBE": -39.5, "spread": 6.4}, "300 °C": {"r²SCAN": -32.8, "PBEsol": -30.8, "RPBE": -28.7, "spread": 4.1}, "400 °C": {"r²SCAN": -29.2, "PBEsol": -27.5, "RPBE": -25.7, "spread": 3.5}}, "limiting saddle, in r²SCAN": {"moving atoms": [{"element": "Al", "off the straight line": 0.52, "neighbours": {"Os": "2 at 2.39", "Al": "4 at 3.36"}, "Bader charge": 1.2}], "structure": {"elements, in order": "Al32Os16Al31Os32", "positions": [[0.0, 0.0, 6.5], [0.0, 0.0, 9.4977], [0.0, 2.9977, 6.5], [0.0, 2.9977, 9.4977], [0.0, 5.9953, 6.5], [0.0, 5.9953, 9.4977], [0.0, 8.993, 6.5], [0.0, 8.993, 9.4977], [2.9977, 0.0, 6.5], [2.9977, 0.0, 9.4977], [2.9977, 2.9977, 6.5], [2.9977, 2.9977, 9.4977], [2.9977, 5.9953, 6.5], [2.9977, 5.9953, 9.4977], [2.9977, 8.993, 6.5], [2.9977, 8.993, 9.4977], [5.9953, 0.0, 6.5], [5.9953, 0.0, 9.4977], [5.9953, 2.9977, 6.5], [5.9953, 2.9977, 9.4977], [5.9953, 5.9953, 6.5], [5.9953, 5.9953, 9.4977], [5.9953, 8.993, 6.5], [5.9953, 8.993, 9.4977], [8.993, 0.0, 6.5], [8.993, 0.0, 9.4977], [8.993, 2.9977, 6.5], [8.993, 2.9977, 9.4977], [8.993, 5.9953, 6.5], [8.993, 5.9953, 9.4977], [8.993, 8.993, 6.5], [8.993, 8.993, 9.4977], [1.4988, 1.4988, 7.9988], [1.4988, 4.4965, 7.9988], [1.4988, 7.4942, 7.9988], [1.4988, 10.4918, 7.9988], [4.4965, 1.4988, 7.9988], [4.4965, 4.4965, 7.9988], [4.4965, 7.4942, 7.9988], [4.4965, 10.4918, 7.9988], [7.4942, 1.4988, 7.9988], [7.4942, 4.4965, 7.9988], [7.4942, 7.4942, 7.9988], [7.4942, 10.4918, 7.9988], [10.4918, 1.4988, 7.9988], [10.4918, 4.4965, 7.9988], [10.4918, 7.4942, 7.9988], [10.4918, 10.4918, 7.9988], [-0.0359, 0.0, 12.4575], [0.0098, 3.0181, 12.4746], [0.0164, 2.9456, 15.2758], [-0.0079, 5.9954, 12.4908], [-0.0093, 5.9955, 15.3129], [0.0098, 8.9728, 12.4746], [0.0164, 9.0451, 15.2758], [3.0285, 0.0, 12.4492], [2.9872, 0.0001, 15.3186], [2.9814, 2.9885, 12.4977], [2.9401, 2.929, 15.2784], [3.0177, 5.9953, 12.5026], [3.0145, 5.9954, 15.3089], [2.9815, 9.0023, 12.4976], [2.9402, 9.0617, 15.2783], [5.9645, 0.0001, 12.4492], [6.0058, 0.0, 15.3188], [6.0116, 2.9884, 12.4977], [6.053, 2.929, 15.2783], [5.9754, 5.9954, 12.5026], [5.9786, 5.9954, 15.3088], [6.0116, 9.0023, 12.4976], [6.0529, 9.0618, 15.2783], [9.0291, 0.0001, 12.4574], [10.4919, 0.0002, 15.8181], [8.9832, 3.018, 12.4746], [8.9766, 2.9457, 15.2757], [9.001, 5.9954, 12.4908], [9.0023, 5.9954, 15.3129], [8.9833, 8.9728, 12.4746], [8.9766, 9.0452, 15.2758], [1.499, 1.5021, 10.9953], [1.4575, 1.4126, 13.9823], [1.5055, 4.5029, 11.0016], [1.4971, 4.499, 14.0422], [1.5055, 7.4879, 11.0016], [1.4971, 7.4918, 14.0421], [1.499, 10.4886, 10.9953], [1.4576, 10.5781, 13.9823], [4.4965, 1.513, 10.9871], [4.4965, 1.4893, 14.0183], [4.4965, 4.4915, 11.0058], [4.4965, 4.4626, 14.0662], [4.4965, 7.4992, 11.0058], [4.4965, 7.5281, 14.0661], [4.4965, 10.4777, 10.9871], [4.4965, 10.5014, 14.0183], [7.494, 1.5021, 10.9953], [7.5356, 1.4124, 13.9825], [7.4875, 4.5029, 11.0016], [7.4959, 4.499, 14.042], [7.4875, 7.4878, 11.0017], [7.496, 7.4918, 14.0421], [7.494, 10.4886, 10.9954], [7.5355, 10.5783, 13.9823], [10.4919, 1.5091, 10.9846], [10.4918, 1.5113, 13.9608], [10.4918, 4.4998, 10.9942], [10.4919, 4.4855, 14.0542], [10.4918, 7.4909, 10.9942], [10.4918, 7.5053, 14.0542], [10.4919, 10.4816, 10.9846], [10.4919, 10.4796, 13.9609]]}}}}, "for reference, copper's vacancy on (111), calculated alike": {"migration barrier, eV": {"r²SCAN": 0.74, "PBEsol": 0.75, "RPBE": 0.63}, "activation energy, with its formation, eV": {"r²SCAN": 1.61, "PBEsol": 1.68, "RPBE": 1.35}}, "doubts": ["Some of these results are doubtful; see the notes after them."], "notes_on_the_results": {"doubts": ["Among the single defects, which set the chemical potentials: The search found other magnetic states, lower by up to 0.22 eV in r²SCAN and 0.08 eV in RPBE. Their energies are used, but their structures weren't relaxed again. r²SCAN tends to overstate metals' magnetism."]}, "run_times": ["r²SCAN relaxation of the crystal, and its stresses in each functional, in the DFT code (2 atoms): 35 s on 16 vCPUs (AMD EPYC).", "r²SCAN relaxation of the clean face in the DFT code (7 atoms): 7 s on 16 vCPUs (AMD EPYC).", "r²SCAN relaxation, 2 runs (111 to 112 atoms): 8 to 14 s each on one H100.", "r²SCAN single point, with a search for lower electronic states, in the DFT code (112 atoms): 2,249 s on 16 vCPUs (Intel Xeon Platinum 8259CL).", "PBEsol single point, with a search for lower electronic states, in the DFT code, 3 runs (111 to 112 atoms): 15 to 27 s each on one H100.", "RPBE single point, with a search for lower electronic states, in the DFT code, 3 runs (111 to 112 atoms): 16 to 30 s each on one H100.", "r²SCAN vibrations in the DFT code (112 atoms): 26 s on one H100.", "search for forms and paths on a learned potential, 2 runs (111 atoms): 311 to 470 s each on 16 vCPUs (AMD EPYC).", "r²SCAN single points on proposed structures in the DFT code (111 atoms): 14 s on one H100.", "r²SCAN climbing-image elastic band in the DFT code (111 atoms): 48 s on one H100.", "r²SCAN single point, with a search for lower electronic states, in the DFT code, 2 runs (111 atoms): 34 to 41 s each on one H100.", "r²SCAN vibrations, for some of the atoms, in the DFT code, 4 runs (111 atoms): 118 to 190 s each on one H100."]}